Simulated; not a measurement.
{"formula": "CrCoNi3", "space_group": "P2_1/m", "property": "Bader charges", "method": {"name": "r²SCAN, with Bader's analysis of the density", "program": "our DFT code", "known_error": "In our tests on over 100 crystals, our DFT code's and VASP's mean charges of an element differed by 0.01 e in the median, and by about 0.3 e at most, in perchlorates, where our DFT code's match a calculation with all the electrons."}, "notes": ["Sites are numbered by element in the order of the structure's list, and are given only where an element's atoms differ by 0.05 e or more.", "A Bader charge is not an oxidation state: in a salt it's usually smaller, and in an alloy it also counts how the atoms share the space.", "Our own script averages the atoms' charges, and gives any maximum of the density on a bond between two like atoms of a non-metal or metalloid to those atoms.", "Electrons between the atoms, as in an electride, count as an atom's unless the density has a maximum there.", "The remaining notes are on the crystal's structure and ground state.", "r²SCAN puts the magnetic metals Cr, Fe and Co too low in energy beside many of their compounds, so one that has been made can seem unstable, most of all where that element is among its competing phases.", "A non-collinear magnetic order, of which none was calculated, may be lower.", "r²SCAN can give a metal moments that are too large, or that the real one lacks, and can choose the wrong order."], "caution": "The crystal's structure or ground state is in some doubt; see the notes after the results.", "values": {"mean_charges_e": {"Cr": 0.68, "Co": 0.06, "Ni": -0.25}, "charges_of_unlike_sites_e": {"Ni1": -0.14, "Ni2": -0.33, "Ni3": -0.27}, "mean_basin_volumes_Å3": {"Cr": 10.2, "Co": 10.9, "Ni": 11.3}}, "structure": {"cell": {"a": 4.321, "b": 4.039, "c": 6.671, "beta": 108.98}, "sites": [["Cr", "2e", 0.1351, 0.25, 0.1049], ["Co", "2e", 0.7348, 0.25, 0.3043], ["Ni", "2e", 0.3357, 0.25, 0.5054], ["Ni", "2e", 0.5169, 0.25, 0.8982], ["Ni", "2e", 0.9296, 0.25, 0.6912]], "relaxed_in": "r²SCAN", "starting_structure": "a calculated one from the Alexandria database"}, "ground_state": {"method": "r²SCAN", "program": "our DFT code", "energy_above_hull_meV_per_atom": 86, "magnetic_order": "ferrimagnetic", "kind_of_order_is_decided_in_this_method": false}, "notes_on_the_results": {"notes": ["The remaining notes are on the crystal's structure and ground state.", "The magnetic order is undecided, since the lowest states are too close to rank with confidence.", "In its magnetic order, a distortion shifts atoms by up to 0.02 Å, which is averaged out in the structure that is given."]}, "run_times": {"this_property": ["Our DFT code, r²SCAN single point with Bader charges (10 atoms, 840 k-points, spin-polarised): 1.8 min on 16 vCPUs (AMD EPYC)."]}}